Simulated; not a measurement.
{"formula": "Ba3Pt4In7", "space_group": "C2/m", "property": "relaxed structure and formation energy", "method": {"name": "r²SCAN", "program": "our DFT code", "known_error": "On alloys and other crystals with few anions or none in our tests, it missed measured formation enthalpies by 0.05 eV per atom and volumes by 1.5% on average. Its competing phases and elements may have used any of our builds. Put on one zero, their energies agreed within 0.13 meV per atom in nine of ten, but about one magnetic run in fifty ended in another state."}, "notes": ["A learned potential took the relaxation's first steps, and DFT finished it. No distortion of lower symmetry was looked for, except any that an order of spins or orbitals brings, so the crystal may be unstable against one.", "The values with spin–orbit coupling rest on a further run, with no atom moved. All the others leave it out. In our tests on six compounds, our DFT code and VASP differed by 0.01 eV per atom on average in the coupling's effect on the formation energy.", "The hull is built from a list of measured and predicted phases of these elements, in the same method. Most of those were relaxed by a learned potential and then loosely by DFT, which in a few left the potential's cell as it was.", "In our tests the cohesive energies of 22 transition metals missed by 0.4 eV per atom on average, and a compound carries its elements' errors in proportion.", "The states at the Fermi level are averaged over about 0.1 eV.", "A label such as Ba1 counts that element's sites, in the structure's order.", "The formation energy is relative to bcc Ba, fcc Pt and tetragonal In.", "Our list of phases has no other structure of this formula, so none was compared."], "values": {"formation_energy_eV_per_atom": -0.714, "energy_above_hull_meV_per_atom": 60, "cohesive_energy_eV_per_atom": 3.97, "band_gap_eV": 0.0, "states_at_fermi_level_per_eV_per_atom": 0.41, "unenhanced_sommerfeld_coefficient_mJ_per_K2_per_mol_of_atoms": 0.97, "density_g_per_cm3": 9.43, "volume_Å3_per_atom": 25.1, "magnetic_order": "none", "formation_energy_with_spin_orbit_eV_per_atom": -0.691, "band_gap_with_spin_orbit_eV": 0.0, "states_at_fermi_level_with_spin_orbit_per_eV_per_atom": 0.42, "dimensions_of_bonding": 3, "is_polar": false, "nearest_neighbours_Å": {"Pt–In": 2.75, "Ba–Pt": 3.23}, "neighbours": {"Ba1": "6 Pt (2 at 3.23 and 4 at 3.60 Å) and 10 In (2 at 3.75, 4 at 3.76 and 4 at 3.77 Å)", "Ba2": "4 Pt (2 at 3.35 and 2 at 3.42 Å) and 10 In at 3.37 to 3.70 Å", "Pt1": "6 In (2 at 2.81, 2 at 2.97 and 2 at 3.01 Å) and 3 Ba (1 at 3.23 and 2 at 3.35 Å)", "Pt2": "5 In at 2.75 to 2.88 Å and 4 Ba (2 at 3.42 and 2 at 3.60 Å)", "In1": "2 Pt at 3.01 Å, 6 In (4 at 3.21 and 2 at 3.28 Å) and 4 Ba at 3.66 Å [cuboctahedron]", "In2": "3 Pt (2 at 2.76 and 1 at 2.88 Å), 5 In (3 at 3.28 and 2 at 3.46 Å) and 4 Ba (2 at 3.47, 1 at 3.48 and 1 at 3.75 Å)", "In3": "4 Pt (2 at 2.81, 1 at 2.83 and 1 at 3.01 Å), 1 In at 3.10 Å and 5 Ba (2 at 3.37, 1 at 3.49 and 2 at 3.77 Å) [2 more In at 3.68 Å]", "In4": "3 Pt (1 at 2.75 and 2 at 2.97 Å), 5 In (1 at 3.10, 2 at 3.21 and 2 at 3.28 Å) and 4 Ba (1 at 3.46, 1 at 3.70 and 2 at 3.76 Å)"}, "lowest_mixture_of_other_formulas": [{"formula": "BaPtIn2", "space_group": "Cmcm", "share_of_atoms": 0.629, "formation_energy_eV_per_atom": -0.779, "structure_is_from": "the Materials Project"}, {"formula": "Ba4Pt9In13", "space_group": "P-6m2", "share_of_atoms": 0.371, "formation_energy_eV_per_atom": -0.765, "structure_is_by_analogy": true}], "energy_above_that_mixture_meV_per_atom": 60}, "structure": {"cell": {"a": 17.424, "b": 4.655, "c": 10.326, "beta": 122.96}, "sites": [["Ba", "2a", 0, 0, 0], ["Ba", "4i", 0.3082, 0, 0.2968], ["Pt", "4i", 0.1201, 0, 0.8475], ["Pt", "4i", 0.3396, 0, 0.7153], ["In", "2c", 0, 0, 0.5], ["In", "4i", 0.1627, 0, 0.4306], ["In", "4i", 0.3213, 0, 0.9715], ["In", "4i", 0.4955, 0, 0.7095]], "relaxed_in": "r²SCAN", "before_relaxation": {"source": "a calculated one from the Alexandria database", "space_group": "C2/m", "cell": {"a": 17.576, "b": 4.696, "c": 10.42, "beta": 123.06}, "sites": [["Ba", "2a", 0, 0, 0], ["Ba", "4i", 0.3089, 0, 0.299], ["Pt", "4i", 0.1201, 0, 0.8467], ["Pt", "4i", 0.3396, 0, 0.7166], ["In", "2c", 0, 0, 0.5], ["In", "4i", 0.1624, 0, 0.4303], ["In", "4i", 0.3198, 0, 0.9706], ["In", "4i", 0.4963, 0, 0.7126]]}}, "notes_on_the_results": {"notes": ["The relaxed crystal is itself among the listed phases, one from Alexandria.", "No lower state came from starting with parallel or opposed spins."]}, "run_times": {"relaxation_and_ground_state": ["The learned potential PET-MAD, first guess at the structure, which DFT may not use (14 atoms): 11 s on 4 vCPUs (AMD EPYC).", "Our DFT code, r²SCAN single point, 2 runs (14 atoms): 15 s (96 k-points, light settings) and 25 s (36 k-points, spin-polarised) on 4 vCPUs.", "Our DFT code, r²SCAN single point, 8 runs: from 11 s (14 atoms, 96 k-points, spin-polarised, light settings) to 24 s (28 atoms, 48 k-points, spin-polarised, light settings) on 16 vCPUs (AMD EPYC), summing to 2.2 min.", "Our DFT code, r²SCAN relaxation (14 atoms, 120 k-points, 6 steps): 25 s on 16 vCPUs (AMD EPYC).", "Our DFT code, r²SCAN single point with band energies (14 atoms, 135 k-points, bands at 218 k-points): 46 s on 16 vCPUs (AMD EPYC).", "Our DFT code, r²SCAN single point with density of states (14 atoms, 81 k-points, 648-point k-mesh for the density of states): 21 s on 16 vCPUs (AMD EPYC).", "Our DFT code, r²SCAN+SOC single point with density of states (14 atoms, 81 k-points, 648-point k-mesh for the density of states): 70 s on 16 vCPUs (AMD EPYC).", "Together these used 82 vCPU-minutes."]}}